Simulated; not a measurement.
{"formula": "Ca5ZnIn4", "space_group": "P4/mmm", "property": "orbital make-up of the electronic states", "method": {"name": "r²SCAN, with Löwdin's projections of the states", "program": "our DFT code", "known_error": "In our tests on 61 crystals, our DFT code and VASP agreed within 0.05 eV on a centre and 1 point on a share nine times in ten, but another choice of orbitals often changes a share by 10 to 60% of itself, and typically moves a centre by 0.1 eV, or by 0.3 for an early metal's d and 0.7 for a metal's p."}, "notes": ["Our DFT code projects the states on free atoms' orbitals, made orthogonal by Löwdin's method, and our own script averages over energy, so counts and shares are approximate.", "A shell's centre is the mean energy of the middle 80% of its filled states, over all its element's atoms, and its marks are the means around their 10% and 90% points. Its count includes its share of the bonds, so a formally empty shell has one too.", "In our tests against measurement (in arXiv:1505.05245 and arXiv:2007.11150), r²SCAN put the d states of Zn and Cd 1.6 to 3.2 eV too high.", "Energies are from the Fermi level, and states are counted down to −17 eV. A shell may have gaps between its marks, so its centre is a mean and needn't be a level. Weight in a distant band can pull a mark far out, and the centre too.", "Densities of states are of both spins, and are converged to about 5%, except beside narrow peaks and in dips. Those at the Fermi level are averaged over about 0.1 eV, so beside a steep edge they take in its tail.", "The rest of the states lies in shells that aren't named, such as most elements' outer s, or in no orbital, as between the atoms. Most metals' empty p shells aren't projected on, so their neighbours' counts and shares take in part of that weight.", "The empty d shell of Ca is projected on for the shares, and not for the counts.", "The d shell of Ca is wide enough to take in part of the neighbours' states, so its weight at the Fermi level can be too high.", "These states are calculated without spin–orbit coupling, which would split In 5p."], "values": {"filled_shells": {"Zn 3d": {"electrons_per_atom": 10.0, "centre_eV": -7.05, "lower_mark_eV": -7.1, "upper_mark_eV": -7.0}, "In 5s": {"electrons_per_atom": 1.6, "centre_eV": -5.31, "lower_mark_eV": -6.7, "upper_mark_eV": -2.4}, "In 5p": {"electrons_per_atom": 2.8, "centre_eV": -1.59, "lower_mark_eV": -4.4, "upper_mark_eV": -0.4}}, "states_at_the_fermi_level_per_eV_per_atom": 0.47, "mean_states_per_eV_per_atom_in_ranges_from_the_fermi_level": {"−1.5 to 0 eV": 0.59, "−0.3 to 0 eV": 0.44, "0 to 0.3 eV": 0.48, "0 to 1.5 eV": 0.47}, "shares_at_the_fermi_level_percent": {"In 5p": 43, "Ca 3d": 40, "In 5s": 4, "the rest": 13}, "states_at_the_fermi_level_per_eV_per_atom_of_its_element": {"Ca 3d": 0.38, "Zn 3d": 0.005, "In 5s": 0.043, "In 5p": 0.51}}, "structure": {"cell": {"a": 3.793, "c": 19.136}, "sites": [["Ca", "1a", 0, 0, 0], ["Ca", "2g", 0, 0, 0.2044], ["Ca", "2g", 0, 0, 0.4082], ["Zn", "1d", 0.5, 0.5, 0.5], ["In", "2h", 0.5, 0.5, 0.1018], ["In", "2h", 0.5, 0.5, 0.3061]], "relaxed_in": "r²SCAN", "starting_structure": "a calculated one from the Alexandria database"}, "ground_state": {"method": "r²SCAN", "program": "our DFT code", "energy_above_hull_meV_per_atom": 18, "magnetic_order": "none"}, "notes_on_the_results": {"notes": ["Within 1.5 eV of the Fermi level the density of states, per eV and atom and averaged over about 0.1 eV, is highest (0.75) at −1.35 eV. Within 1.5 eV of the Fermi level it is lowest (0.38) at +0.55 eV."]}, "run_times": {"this_property": ["Our DFT code, r²SCAN single point with density of states, 2 runs (10 atoms, 243 k-points, 1,156-point k-mesh for the density of states): 19 to 21 s each on 16 vCPUs (AMD EPYC).", "Of these, the runs added for the analysis of the shells (methods run: r²SCAN) used 5.6 vCPU-minutes.", "Of these, the runs added for the analysis of the Fermi level (methods run: r²SCAN) used 5.1 vCPU-minutes.", "A calculation may also rest on runs that weren't added for it."]}}